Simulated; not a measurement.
{"formula": "YMgNi", "space_group": "Pmma", "property": "relaxed structure and formation energy", "method": {"name": "r²SCAN", "program": "dft", "known_error": "On alloys and other crystals with few anions or none in our tests, it missed measured formation enthalpies by 0.05 eV per atom and volumes by 1.5% on average. Its competing phases and elements may have used any of our builds. Put on one zero, their energies agreed within 0.13 meV per atom in nine of ten, but about one magnetic run in fifty ended in another state."}, "notes": ["A learned potential took the relaxation's first steps, and DFT finished it. No distortion of lower symmetry was looked for, except any that an order of spins or orbitals brings, so the crystal may be unstable against one.", "The hull is built from a list of measured and predicted phases of these elements, in the same method. Most of those were relaxed by a learned potential and then loosely by DFT, which in a few left the potential's cell as it was.", "In our tests the cohesive energies of 22 transition metals missed by 0.4 eV per atom on average, and a compound carries its elements' errors in proportion.", "The states at the Fermi level are averaged over about 0.1 eV.", "A label such as Y1 counts that element's sites, in the structure's order.", "The formation energy is relative to hcp Y (ferromagnetic in r²SCAN, unlike the real metal; the moments lower that metal by about 40 meV per Y atom), hcp Mg and ferromagnetic fcc Ni."], "structure": {"cell": {"a": 12.595, "b": 3.92, "c": 7.436}, "sites": [["Y", "2e", 0.25, 0, 0.1416], ["Y", "4i", 0.0444, 0, 0.7726], ["Mg", "2f", 0.25, 0.5, 0.7963], ["Mg", "4j", 0.1288, 0.5, 0.4322], ["Ni", "2e", 0.25, 0, 0.5608], ["Ni", "4j", 0.0888, 0.5, 0.0551]], "relaxed_in": "r²SCAN", "before_relaxation": {"source": "a calculated one from the Alexandria database", "space_group": "Pmma", "cell": {"a": 12.683, "b": 3.924, "c": 7.448}, "sites": [["Y", "2e", 0.25, 0, 0.1462], ["Y", "4i", 0.0446, 0, 0.7756], ["Mg", "2f", 0.25, 0.5, 0.7989], ["Mg", "4j", 0.1271, 0.5, 0.4339], ["Ni", "2e", 0.25, 0, 0.5618], ["Ni", "4j", 0.091, 0.5, 0.0573]]}}, "values": {"formation_energy_eV_per_atom": -0.266, "energy_above_hull_meV_per_atom": 23, "cohesive_energy_eV_per_atom": 3.76, "band_gap_eV": 0.0, "states_at_fermi_level_per_eV_per_atom": 0.67, "unenhanced_sommerfeld_coefficient_mJ_per_K2_per_mol_of_atoms": 1.58, "density_g_per_cm3": 4.66, "volume_Å3_per_atom": 20.4, "magnetic_order": "none", "dimensions_of_bonding": 3, "is_polar": false, "nearest_neighbours_Å": {"Ni–Ni": 2.38, "Mg–Ni": 2.63, "Y–Ni": 2.88}, "neighbours": {"Y1": "5 Ni (4 at 2.89 and 1 at 3.12 Å) and 6 Mg (2 at 3.23 and 4 at 3.29 Å)", "Y2": "5 Ni (2 at 2.88, 2 at 2.93 and 1 at 3.03 Å), 6 Mg (2 at 3.25, 2 at 3.30 and 2 at 3.37 Å) and 1 Y at 3.56 Å", "Mg1": "4 Ni (2 at 2.63 and 2 at 2.80 Å), 2 Mg at 3.11 Å and 6 Y (2 at 3.23 and 4 at 3.25 Å)", "Mg2": "3 Ni (2 at 2.66 and 1 at 2.85 Å), 3 Mg (1 at 3.05, 1 at 3.11 and 1 at 3.40 Å) and 6 Y (2 at 3.29, 2 at 3.30 and 2 at 3.37 Å)", "Ni1": "6 Mg (2 at 2.63 and 4 at 2.66 Å) and 3 Y (2 at 3.03 and 1 at 3.12 Å)", "Ni2": "1 Ni at 2.38 Å, 2 Mg at 2.80 and 2.85 Å and 6 Y (2 at 2.88, 2 at 2.89 and 2 at 2.93 Å)"}, "lowest_mixture_of_other_formulas": [{"formula": "Y2Mg3Ni2", "space_group": "Cmmm", "share_of_atoms": 0.583, "formation_energy_eV_per_atom": -0.248, "structure_is_by_analogy": true}, {"formula": "Y2MgNi2", "space_group": "P4/mbm", "share_of_atoms": 0.417, "formation_energy_eV_per_atom": -0.318, "structure_is_from": "the Materials Project"}], "energy_above_that_mixture_meV_per_atom": 11}, "notes_on_the_results": {"notes": ["The crystal lies 23 meV per atom above another structure of this formula, one built by analogy in space group Cmcm. That structure has a formation energy of −0.289 eV per atom and 21.2 Å³ per atom, and is listed with 6 atoms in its primitive cell. On its own mesh of k-points, that structure's gap is zero in r²SCAN.", "No lower state came from starting with parallel spins."]}, "run_times": {"relaxation_and_ground_state": ["The learned potential PET-OMat, first guess at the structure, which DFT may not use (18 atoms): 10 s on 4 vCPUs (AMD EPYC).", "r²SCAN single point, 2 runs (18 atoms): 39 s (135 k-points, light settings) and 41 s (24 k-points, spin-polarised) on 4 vCPUs (Intel Xeon).", "r²SCAN single point, 3 runs (18 atoms): from 18 s (135 k-points, spin-polarised, light settings) to 24 s (240 k-points) on 16 vCPUs (Intel Xeon), summing to 66 s.", "r²SCAN relaxation (18 atoms, 112 k-points, 6 steps): 38 s on 16 vCPUs (Intel Xeon).", "r²SCAN single point with band energies (18 atoms, 120 k-points, bands at 120 k-points): 29 s on 16 vCPUs (Intel Xeon).", "Together these used 41 vCPU-minutes."]}}